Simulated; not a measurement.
{"material": "amorphous Si₀.₈Tm₀.₂O₁.₉ on 4H-SiC", "family": "amorphous insulators on GaN and silicon carbide", "design": {"channel": "4H-SiC", "host": "Si", "guest": "Tm", "share": 0.2, "nitrogen": 0}, "what": "one cell of amorphous Si₀.₈Tm₀.₂O₁.₉", "formula": "Tm8O76Si32", "method": "Quenched from the melt with the learned potential PET-MAD, which also gave the vibrations, and relaxed with its cell in r²SCAN (our DFT code). The gap with vibrations is from one snapshot, so its difference from the gap at rest is noisy. A gap is at Γ. It passes over one filled level for every 20 anions, and up to as many empty ones that are spread over fewer than ten atoms. The optical permittivity is from r²SCAN in VASP.", "check_against_measurements": {"summary": "Barriers for holes were compared with 18 photoemission values from three groups, mostly of simple oxides on GaN. A change of insulator within one group's values was 0.63 eV off, against 1.03 eV for predicting no change, but among the metal oxides alone it was hardly better than predicting no change. Barriers for electrons failed the same check (1.6 eV off, no better than no change), and oxynitrides, the interface's own dipole and the other properties are unchecked.", "properties": {"barrier for holes": {"bar": "missed, with an error in a change of 0.63 eV, where 0.5 was allowed and predicting no change gives 1.03", "least_change_taken_as_resolved": "0.65 eV"}}, "failed": {"barrier for electrons": "an error in a change of 1.63 eV, against a bar of 0.50 and 1.60 for predicting no change"}}, "known_limit": "Against 12 measured cases on GaN and SiC, ten of this method's conduction edges were within about 0.8 eV, as often high as low. MgO's was about 3 eV too low, and that of an oxide of Al and Ti 1.5 eV too high. So a change in the barrier for electrons between insulators was no better than predicting none. Where our DFT code holds a lanthanide's 4f shell in the core, it uses pslibrary's PAW files with an added f projector. That projector was set by agreement with VASP, so a repeat in VASP isn't wholly independent.", "caveats": ["The learned potential treated Tm as Lu. DFT has Tm with its 4f shell in the core, so the edges leave out any 4f levels.", "By our own rule, a cell is partly crystallised if its cations' strongest Bragg peak is over half a perfect crystal's. Glassy ones have 0.15 to 0.4 of it, and some lie between.", "The hybrid's gaps of these glasses can miss those of real films by about 2 eV either way. Silica's is 9.9 eV against a measured 8.9 (Afanas'ev and Stesmans, 2000), and MgO's barriers on GaN are 2.3 eV for holes and 0.1 for electrons, against a measured 1.2 and 2.8 (Supardan and colleagues, 2019)."], "quench_ps": 13.8, "partly_crystallised": false, "density_g_cm3": 3.237, "optical_permittivity_zz": 2.327, "gap_ev": {"r2scan": 5.272, "hse06": 6.325, "dielectric_dependent_pbe0": 8.869, "dielectric_dependent_pbe0_with_vibrations": 8.574}, "cations": {"Si": {"anions_around": 4.031, "median_bond_angstrom": 1.629}, "Tm": {"anions_around": 6.25, "median_bond_angstrom": 2.271}}, "largest_force_left_ev_angstrom": 0.028, "structure_from_learned_potential": {"lattice_angstrom": [[12.138, 0.0, 0.0], [0.0, 12.138, 0.0], [0.0, 0.0, 12.138]], "sites_fractional": [["O", 0.7772, 0.1627, 0.8834], ["Tm", 0.8529, 0.6763, 0.6816], ["O", 0.7138, 0.1953, 0.289], ["Si", 0.9306, 0.3788, 0.6695], ["Si", 0.0822, 0.8007, 0.2435], ["O", 0.5979, 0.3869, 0.3062], ["O", 0.4694, 0.2297, 0.5776], ["Si", 0.7044, 0.4406, 0.2405], ["Si", 0.1691, 0.7321, 0.0281], ["O", 0.353, 0.0075, 0.9151], ["O", 0.6644, 0.4685, 0.8051], ["O", 0.8707, 0.1441, 0.4181], ["O", 0.0689, 0.053, 0.3886], ["O", 0.4845, 0.3735, 0.1091], ["Si", 0.2986, 0.8872, 0.8906], ["O", 0.9708, 0.7337, 0.5646], ["O", 0.7739, 0.808, 0.3252], ["Si", 0.0333, 0.0043, 0.6841], ["O", 0.8961, 0.6416, 0.2425], ["O", 0.18, 0.8927, 0.8296], ["O", 0.6412, 0.2659, 0.7139], ["Tm", 0.414, 0.4228, 0.6104], ["O", 0.7078, 0.8399, 0.5291], ["Si", 0.1329, 0.5079, 0.7288], ["O", 0.0824, 0.2714, 0.1581], ["O", 0.9166, 0.2758, 0.7558], ["Si", 0.7705, 0.2226, 0.1733], ["Si", 0.2605, 0.9974, 0.5636], ["O", 0.1623, 0.4549, 0.8492], ["Si", 0.7684, 0.895, 0.4261], ["O", 0.0647, 0.0709, 0.066], ["Si", 0.8451, 0.7652, 0.2215], ["Si", 0.1969, 0.487, 0.9734], ["O", 0.975, 0.0763, 0.5884], ["O", 0.2623, 0.5759, 0.42], ["Si", 0.8751, 0.2646, 0.8815], ["O", 0.466, 0.3912, 0.7712], ["O", 0.9594, 0.8361, 0.2021], ["O", 0.3859, 0.8226, 0.813], ["O", 0.364, 0.9462, 0.6302], ["Tm", 0.8203, 0.9846, 0.7818], ["O", 0.4178, 0.5807, 0.5542], ["Tm", 0.1186, 0.7772, 0.6871], ["O", 0.6075, 0.2955, 0.9191], ["Si", 0.0057, 0.1849, 0.0899], ["O", 0.6755, 0.9941, 0.685], ["Si", 0.922, 0.5347, 0.3133], ["Si", 0.1824, 0.9999, 0.341], ["O", 0.968, 0.2375, 0.9709], ["O", 0.1567, 0.6728, 0.544], ["O", 0.0509, 0.7729, 0.9769], ["O", 0.3117, 0.7415, 0.6308], ["Si", 0.3756, 0.3159, 0.0557], ["Si", 0.3665, 0.1369, 0.2128], ["O", 0.7026, 0.0075, 0.3945], ["O", 0.5351, 0.8153, 0.6567], ["O", 0.622, 0.5268, 0.1761], ["O", 0.0583, 0.4172, 0.6635], ["O", 0.0714, 0.7476, 0.3637], ["Si", 0.9557, 0.0512, 0.4582], ["O", 0.6908, 0.1745, 0.0797], ["O", 0.815, 0.6154, 0.8756], ["O", 0.0113, 0.0661, 0.7989], ["O", 0.1447, 0.7178, 0.1594], ["O", 0.4549, 0.1597, 0.3059], ["O", 0.7933, 0.4858, 0.3344], ["O", 0.7502, 0.8106, 0.7394], ["O", 0.303, 0.4137, 0.0053], ["O", 0.2586, 0.0943, 0.2855], ["Si", 0.2988, 0.4695, 0.3513], ["Si", 0.0988, 0.4002, 0.1865], ["Si", 0.0438, 0.676, 0.4713], ["O", 0.4056, 0.4972, 0.2716], ["O", 0.8959, 0.9321, 0.4491], ["O", 0.772, 0.3574, 0.1635], ["O", 0.0692, 0.6237, 0.7496], ["O", 0.9693, 0.8883, 0.7119], ["O", 0.2586, 0.1258, 0.5479], ["Si", 0.4051, 0.8276, 0.6797], ["Si", 0.2893, 0.6185, 0.5532], ["Si", 0.6567, 0.1778, 0.9523], ["Tm", 0.0451, 0.9595, 0.9386], ["O", 0.2494, 0.9404, 0.4413], ["O", 0.5888, 0.3952, 0.5557], ["O", 0.4136, 0.0615, 0.1122], ["O", 0.8264, 0.3851, 0.9173], ["O", 0.7518, 0.6111, 0.5738], ["O", 0.2178, 0.619, 0.9773], ["O", 0.987, 0.4427, 0.2468], ["O", 0.2653, 0.8251, 0.0064], ["O", 0.3311, 0.3738, 0.44], ["O", 0.6766, 0.1985, 0.5034], ["O", 0.9822, 0.5631, 0.4285], ["Si", 0.66, 0.8666, 0.6529], ["Si", 0.5138, 0.4486, 0.2151], ["Si", 0.5967, 0.2636, 0.5873], ["Tm", 0.3671, 0.2061, 0.445], ["O", 0.8688, 0.4852, 0.7305], ["O", 0.1478, 0.9577, 0.6293], ["O", 0.5616, 0.0829, 0.9395], ["O", 0.1568, 0.9098, 0.2482], ["O", 0.8744, 0.9163, 0.9295], ["O", 0.3986, 0.2199, 0.965], ["O", 0.1062, 0.4639, 0.0689], ["Si", 0.7378, 0.1357, 0.404], ["Si", 0.7902, 0.4899, 0.8412], ["O", 0.3183, 0.2505, 0.1573], ["O", 0.8684, 0.3635, 0.5563], ["Si", 0.5876, 0.3572, 0.8015], ["Tm", 0.8711, 0.7511, 0.9703], ["Si", 0.4323, 0.0907, 0.9819], ["Tm", 0.7386, 0.4648, 0.509], ["O", 0.2465, 0.5212, 0.653], ["O", 0.7799, 0.7598, 0.1093], ["O", 0.892, 0.1724, 0.1617], ["O", 0.2005, 0.4275, 0.2684]]}, "structure_after_r2scan": {"lattice_angstrom": [[11.842, -0.073, -0.054], [-0.073, 12.5, -0.108], [-0.054, -0.108, 12.011]], "sites_fractional": [["O", 0.7693, 0.1808, 0.8958], ["Tm", 0.8666, 0.654, 0.6748], ["O", 0.712, 0.1844, 0.3025], ["Si", 0.9264, 0.3668, 0.6717], ["Si", 0.0754, 0.8171, 0.238], ["O", 0.6136, 0.3889, 0.313], ["O", 0.4563, 0.2392, 0.5825], ["Si", 0.7163, 0.4361, 0.2333], ["Si", 0.156, 0.7339, 0.022], ["O", 0.3459, 0.0063, 0.9283], ["O", 0.6655, 0.4682, 0.8171], ["O", 0.8667, 0.1302, 0.4381], ["O", 0.071, 0.0477, 0.4029], ["O", 0.4819, 0.3522, 0.1198], ["Si", 0.3057, 0.8851, 0.8953], ["O", 0.978, 0.7384, 0.5648], ["O", 0.755, 0.8149, 0.3064], ["Si", 0.0442, 0.9785, 0.6889], ["O", 0.8882, 0.6611, 0.2292], ["O", 0.1915, 0.89, 0.8232], ["O", 0.6335, 0.2681, 0.7237], ["Tm", 0.4145, 0.4286, 0.6096], ["O", 0.7205, 0.8283, 0.5308], ["Si", 0.1317, 0.5007, 0.7186], ["O", 0.0618, 0.2764, 0.1752], ["O", 0.9094, 0.2694, 0.7639], ["Si", 0.7669, 0.2115, 0.1851], ["Si", 0.2681, 0.9839, 0.5628], ["O", 0.1737, 0.4588, 0.8393], ["Si", 0.7615, 0.8874, 0.42], ["O", 0.0725, 0.0789, 0.0674], ["Si", 0.8352, 0.7792, 0.2019], ["Si", 0.2008, 0.4879, 0.968], ["O", 0.9605, 0.0394, 0.6015], ["O", 0.2646, 0.5762, 0.414], ["Si", 0.8734, 0.276, 0.8949], ["O", 0.4608, 0.3982, 0.7752], ["O", 0.9508, 0.8536, 0.1984], ["O", 0.4041, 0.8294, 0.8235], ["O", 0.3721, 0.9304, 0.6284], ["Tm", 0.8379, 0.048, 0.7808], ["O", 0.4249, 0.581, 0.5496], ["Tm", 0.1287, 0.7656, 0.6955], ["O", 0.5987, 0.3048, 0.9304], ["Si", 0.0029, 0.1825, 0.0975], ["O", 0.7074, 0.9719, 0.6974], ["Si", 0.9257, 0.5589, 0.2963], ["Si", 0.1837, 0.0035, 0.341], ["O", 0.9678, 0.237, 0.9782], ["O", 0.1708, 0.6891, 0.5336], ["O", 0.0412, 0.7789, 0.9621], ["O", 0.3238, 0.7294, 0.6483], ["Si", 0.3663, 0.3174, 0.0532], ["Si", 0.3541, 0.1581, 0.215], ["O", 0.6918, 0.9995, 0.4083], ["O", 0.5492, 0.8109, 0.6635], ["O", 0.6255, 0.5056, 0.1625], ["O", 0.0586, 0.4018, 0.6624], ["O", 0.072, 0.7725, 0.3621], ["Si", 0.9517, 0.0347, 0.465], ["O", 0.6745, 0.1787, 0.0917], ["O", 0.8293, 0.6123, 0.8755], ["O", 0.0379, 0.0616, 0.7927], ["O", 0.1309, 0.7294, 0.1547], ["O", 0.4404, 0.1964, 0.3095], ["O", 0.8019, 0.4984, 0.321], ["O", 0.7574, 0.7758, 0.7458], ["O", 0.3155, 0.4257, 0.0031], ["O", 0.2511, 0.1069, 0.2928], ["Si", 0.2976, 0.4675, 0.3514], ["Si", 0.0943, 0.4022, 0.1799], ["Si", 0.0516, 0.694, 0.4639], ["O", 0.4133, 0.4865, 0.278], ["O", 0.8944, 0.9218, 0.4309], ["O", 0.7849, 0.3415, 0.1752], ["O", 0.0607, 0.6096, 0.7323], ["O", 0.9877, 0.8704, 0.7369], ["O", 0.2603, 0.1094, 0.5662], ["Si", 0.4171, 0.8214, 0.6875], ["Si", 0.2949, 0.6202, 0.548], ["Si", 0.6449, 0.1895, 0.9626], ["Tm", 0.0534, 0.9624, 0.9378], ["O", 0.2647, 0.9451, 0.4312], ["O", 0.5911, 0.3897, 0.5598], ["O", 0.4097, 0.0817, 0.1197], ["O", 0.835, 0.3948, 0.9301], ["O", 0.7692, 0.5891, 0.557], ["O", 0.2022, 0.6179, 0.98], ["O", 0.9889, 0.4712, 0.2241], ["O", 0.2621, 0.8194, 0.0046], ["O", 0.3187, 0.3767, 0.4454], ["O", 0.6663, 0.1871, 0.5171], ["O", 0.9938, 0.5842, 0.4108], ["Si", 0.6824, 0.8488, 0.6616], ["Si", 0.5189, 0.4338, 0.2188], ["Si", 0.589, 0.2638, 0.5944], ["Tm", 0.3425, 0.2093, 0.4532], ["O", 0.8685, 0.4715, 0.7331], ["O", 0.1497, 0.9337, 0.6147], ["O", 0.5519, 0.095, 0.9387], ["O", 0.1557, 0.9226, 0.2395], ["O", 0.8746, 0.9524, 0.9152], ["O", 0.382, 0.2216, 0.9607], ["O", 0.1087, 0.4416, 0.053], ["Si", 0.7308, 0.1241, 0.4182], ["Si", 0.7958, 0.4913, 0.8482], ["O", 0.2939, 0.2568, 0.149], ["O", 0.8635, 0.347, 0.557], ["Si", 0.5828, 0.3624, 0.8102], ["Tm", 0.8451, 0.7814, 0.9242], ["Si", 0.4218, 0.0993, 0.9858], ["Tm", 0.74, 0.4481, 0.4902], ["O", 0.2426, 0.5222, 0.6392], ["O", 0.7777, 0.7772, 0.0825], ["O", 0.8847, 0.1539, 0.1619], ["O", 0.1997, 0.4297, 0.2623]]}, "run_times": ["r²SCAN and HSE06 on the channel's crystal in our DFT code (8 atoms): 8 s on 16 vCPUs (Intel Xeon).", "melt, quench and vibrations of the glass with PET-MAD, 6 runs (116 atoms): 1,670 to 2,416 s each on 4 vCPUs (AMD EPYC, Intel Xeon).", "r²SCAN relaxation of the glass in our DFT code, 6 runs (116 atoms): 146 to 759 s each on 16 vCPUs (AMD EPYC, Intel Xeon).", "levels of the glass in our DFT code, once with HSE06 and twice with dielectric-dependent PBE0, 6 runs (116 atoms): 254 to 1,258 s each on 16 vCPUs (AMD EPYC, Intel Xeon).", "melt and quench of the insulator on the channel with PET-MAD, 10 runs (296 atoms): 1,083 to 3,422 s each on 16 vCPUs (AMD EPYC).", "r²SCAN relaxation of the stack in our DFT code, 10 runs (392 atoms): 172 to 1,094 s each on 16 vCPUs (AMD EPYC, Intel Xeon)."]}